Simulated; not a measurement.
{"formula": "PrCuSe2", "space_group": "P2_1/c", "property": "dielectric response", "method": {"name": "r²SCAN perturbation theory, at 0 K", "program": "our DFT code", "known_error": "In our tests against measurements, in r²SCAN, electronic permittivities over 5, in transition metals' compounds, were typically 16% too high (12 crystals), and static ones under 20 in those compounds were 13% off (10, mostly measured at room temperature), but no tested crystal had 4f in the core without being an oxide."}, "notes": ["In our tests on crystals that have gaps under 1.5 eV and no Pb or Bi, the electronic permittivity was up to 40% off.", "Our six compounds of Cu had electronic permittivities 15 to 38% too high.", "The indices and the reflectance, at normal incidence, hold well below the gap and above the vibrations, and the polarisability is by Clausius and Mossotti's relation. A single permittivity is a mean over directions, and the single index and the reflectance follow from the mean electronic permittivity. The principal indices are listed lowest first, and the birefringence is their spread.", "Tensors have x along a and y in the plane of a and b, and a Born tensor is that of the atom at its site's listed position, with a row for each direction of the field. An element's sites are numbered in the structure's order.", "The listed frequencies are harmonic, at Γ and transverse, with each degenerate set given once. Stability away from Γ wasn't calculated.", "The remaining notes are on the crystal's structure and ground state.", "Pr is calculated as trivalent, with its 4f electrons held in the core, so their moment and levels are left out. Its PAW file is pslibrary's, regenerated with an added f projector that was set by agreement with VASP.", "r²SCAN puts Cu's and Ag's filled d levels too high, so such a compound's gap is typically 0.6 to 1.1 eV too narrow, and can close."], "caution": "Some of these results are doubtful; see the notes after them.", "structure": {"cell": {"a": 6.788, "b": 7.527, "c": 7.216, "beta": 96.86}, "sites": [["Pr", "4e", 0.1921, 0.048, 0.3], ["Cu", "4e", 0.4309, 0.6572, 0.4513], ["Se", "4e", 0.086, 0.7237, 0.4979], ["Se", "4e", 0.4065, 0.1135, 0.7229]], "relaxed_in": "r²SCAN", "starting_structure": "a measured one from the Crystallography Open Database"}, "values": {"static_permittivity": 19.5, "electronic_permittivity": 9.83, "ionic_permittivity": 9.7, "refractive_index": 3.13, "principal_refractive_indices": [3.016, 3.173, 3.212], "birefringence": 0.196, "reflectance_below_the_gap": 0.267, "electronic_polarisability_Å3_per_formula_unit": 16.3, "static_permittivity_tensor": [[17.4, 0, 1.2], [0, 20.8, 0], [1.2, 0, 20.5]], "electronic_permittivity_tensor": [[9.09, 0, -0.01], [0, 10.3, 0], [-0.01, 0, 10.1]], "born_charges_e": [{"site": "Pr", "mean": 4.35, "tensor": [[4.2, -0.11, 0.02], [-0.2, 4.85, 0.01], [0.09, 0.32, 4.01]]}, {"site": "Cu", "mean": 0.85, "tensor": [[0.61, 0.02, 0.04], [0.08, 0.85, 0.22], [0.01, 0.15, 1.1]]}, {"site": "Se1", "mean": -2.6, "tensor": [[-2.5, 0.11, 0.16], [0.09, -2.95, 0.25], [0.01, 0.36, -2.36]]}, {"site": "Se2", "mean": -2.6, "tensor": [[-2.31, 0.47, -0.22], [0.69, -2.74, 0.03], [-0.1, -0.06, -2.75]]}], "infrared_active_frequencies_cm-1": [60, 68, 73, 75, 89, 92, 97, 105, 127, 135, 136, 142, 152, 156, 157, 161, 165, 174, 177, 189, 190], "permittivity_that_each_adds": [0.01, 1.22, 0.03, 0.01, 0.21, 0.27, 1.16, 0.21, 0.99, 0.23, 1.1, 0.36, 0.27, 0.39, 0.92, 0.9, 0.67, 0.51, 0.07, 0.17, 0.02], "other_optical_frequencies_cm-1": [59, 66, 77, 78, 82, 89, 90, 94, 95, 107, 121, 128, 130, 141, 156, 157, 161, 166, 171, 176, 177, 182, 184, 191], "highest_polar_longitudinal_frequency_cm-1": 214}, "ground_state": {"method": "r²SCAN", "program": "our DFT code", "energy_above_hull_meV_per_atom": 0, "magnetic_order_without_4f_moments": "none"}, "notes_on_the_results": {"notes": ["The k-mesh may be coarse for the vibrations. It wasn't refined further, since a small error in their forces would change the static permittivity by under 4%.", "The least direct gap is only 1.05 eV in r²SCAN, whose gaps are usually too narrow, so the electronic permittivity and the figures that grow with it may be too large. In our tests r²SCAN's ε∞ was 7% above measurement in GaAs, but 29% in Cu₂O, whose band edge has d states.", "Of the 9.70 that the ions add to the mean permittivity, 1.22 comes from the vibration at 68 cm⁻¹ (kinetic energy 40% Cu, 39% Se and 22% Pr), 1.16 from that at 97 cm⁻¹ (38% Pr, 31% Cu and 31% Se) and 1.10 from that at 136 cm⁻¹ (70% Se and 21% Cu). The polar vibrations' mean frequency, weighted by what each adds and taken over inverse squares, is 112 cm⁻¹.", "The lowest optical vibration's kinetic energy is 74% Cu and 17% Se, and the highest one's 83% Se and 16% Pr.", "The structure's symmetry forbids piezoelectricity."]}, "run_times": {"this_property": ["Our DFT code, r²SCAN DFPT Γ-point phonons, permittivity and Born charges with their ground state (16 atoms, 60 k-points, 576-point k-mesh for the field's response in a reduced basis): 5.7 min on one H100 GPU."]}}